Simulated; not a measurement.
{"formula": "CsCaPmBr6", "space_group": "P-31c", "property": "effective masses", "method": {"name": "r²SCAN+rVV10 without spin–orbit coupling or phonons, as the bare bands' conductivity masses, averaged over each edge's carriers at 300 K", "program": "Our DFT code and BoltzTraP2 26.3.1"}, "notes": ["A carrier's mass is the harmonic mean over directions.", "The distance to the next band is the least at one k-point, among the states within 0.1 eV of the edge.", "Real 4f levels, which are left out, can lie within the gap, and then take the place of a band edge.", "Coordinates of k are in the reciprocal axes of the conventional cell.", "The remaining notes are on the crystal's structure and ground state.", "Pm is calculated as trivalent, with its 4f electrons held in the core, so their moment and levels are left out. Its PAW file is pslibrary's, regenerated with an added f projector that was set by agreement with VASP.", "The gap in r²SCAN+rVV10 is usually too narrow, but the 4f levels that are left out, above all Pr's and Tb's, can really lie inside a wide gap, and make the real one narrower still."], "caution": "Some of these results are doubtful; see the notes after them.", "values": {"electron_mass_mₑ": 8.3, "electron_masses_by_direction_mₑ": {"in the ab plane": 7.7, "along c": 9.7}, "electron_density_of_states_mass_mₑ": 13, "effective_density_of_conduction_states_at_300_K_per_cm3": 1.2e+21, "conduction_bottom_at": "near k = (0.22, 0.22, 0.11)", "distance_to_the_next_conduction_band_eV": 0.0, "hole_mass_mₑ": 4.7, "hole_masses_by_direction_mₑ": {"in the ab plane": 5.8, "along c": 3.3}, "hole_density_of_states_mass_mₑ": 11, "effective_density_of_valence_states_at_300_K_per_cm3": 9.2e+20, "valence_top_at": "near k = (0.33, 0, 0)", "distance_to_the_next_valence_band_eV": 0.0}, "structure": {"cell": {"a": 7.541, "c": 14.835}, "sites": [["Cs", "2b", 0, 0, 0], ["Ca", "2c", "1/3", "2/3", 0.25], ["Pm", "2d", "2/3", "1/3", 0.25], ["Br", "12i", 0.0011, 0.3894, 0.6361]], "relaxed_in": "r²SCAN+rVV10", "starting_structure": "a calculated one from the Alexandria database"}, "ground_state": {"method": "r²SCAN+rVV10", "program": "our DFT code", "energy_above_hull_meV_per_atom": 47, "magnetic_order_without_4f_moments": "none"}, "notes_on_the_results": {"notes": ["A check of the slopes at some points suggests that the interpolation makes the holes about 8% too heavy."], "on_the_method": {"known_error": "We have no test on bands as narrow as its electrons' and holes', whose masses depend strongly on the functional, and whose real carriers often hop as small polarons."}}, "run_times": {"this_property": ["Our DFT code, r²SCAN+rVV10 single point with band energies, 6 runs (18 atoms, 18 k-points): from 10 s (bands at 12 k-points) to 77 s (bands at 320 k-points) on 16 vCPUs, summing to 3.5 min.", "Our DFT code, r²SCAN+rVV10 single point with band energies (18 atoms, 18 k-points, bands at 2 k-points): 18 s on 4 vCPUs (Intel Xeon).", "BoltzTraP2, band interpolation and Boltzmann transport (18 atoms, 21 bands, 350 irreducible k-points): 9 s on 4 vCPUs (Intel Xeon).", "Together these used 59 vCPU-minutes."]}}